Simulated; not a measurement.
{"formula": "Ag6MoF12", "space_group": "R-3", "property": "electric field gradients and quadrupole couplings", "method": {"name": "r²SCAN", "program": "dft", "known_error": "These runs use the DFT code's usual PAW data, as the ground state did."}, "notes": ["The gradients are for atoms at rest. Vzz is the tensor's principal value of largest size. A coupling is the size of eQVzz/h, for the isotope's tabulated quadrupole moment Q (Stone, IAEA, INDC(NDS)-0833, 2021). A site's number counts its element's sites in the structure's order.", "The gradients are those of the magnetic state, whose order, uneven filling of the orbitals or slight distortion can give a site a gradient or an asymmetry that the structure's symmetry forbids. Where it makes a site's atoms differ, the largest is given. An NQR line leaves out the hyperfine field of that order, which would split it.", "The remaining notes are on the crystal's structure and ground state.", "Without a U, r²SCAN can turn an insulating oxide or halide with moments into a metal.", "r²SCAN can give a metal moments that are too large, or that the real one lacks, and can choose the wrong order."], "caution": "Some of these results are doubtful; see the notes after them.", "values": {"sites": {"Ag": {"Vzz_1e21_V_per_m2": -5.55, "asymmetry": 0.88}, "Mo": {"Vzz_1e21_V_per_m2": -9.69, "asymmetry": 0.0, "Vzz_axis": "along c", "isotope": "95Mo", "quadrupole_coupling_size_MHz": 5.15, "highest_NQR_line_MHz": 1.55}, "F1": {"Vzz_1e21_V_per_m2": 6.01, "asymmetry": 0.42}, "F2": {"Vzz_1e21_V_per_m2": 5.63, "asymmetry": 0.44}}}, "structure": {"cell": {"a": 10.235, "c": 9.829}, "sites": [["Ag", "18f", 0.0296, 0.242, 0.6408], ["Mo", "3a", 0, 0, 0], ["F", "18f", 0.0133, 0.2265, 0.3911], ["F", "18f", 0.0536, 0.1744, 0.8942]], "relaxed_in": "r²SCAN", "starting_structure": "a calculated one from the Alexandria database"}, "ground_state": {"method": "r²SCAN", "program": "dft", "energy_above_hull_meV_per_atom": 61, "magnetic_order": "ferrimagnetic", "kind_of_order_is_decided_in_this_method": false}, "notes_on_the_results": {"notes": ["At Ag, F1 and F2, a coarser mesh of k-points may change the gradient by up to a quarter, or by 0.04 × 10²¹ V/m² where it is small.", "Where the asymmetry is near 1, Vzz's sign and axis say little.", "The remaining notes are on the crystal's structure and ground state.", "The magnetic order is undecided, since the lowest states are too close to rank with confidence."]}, "run_times": {"this_property": ["r²SCAN single point with electric field gradients (19 atoms, 800 k-points, spin-polarised): 7.6 min on 16 vCPUs (Intel Xeon).", "r²SCAN single point with electric field gradients on a coarser k-mesh as a check (19 atoms, 320 k-points, spin-polarised): 95 s on 16 vCPUs (Intel Xeon).", "Together these used 2.4 vCPU-hours."]}}